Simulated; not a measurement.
{"formula": "CaIn2F8", "space_group": "C2/m", "property": "point defect", "of": {"defect": "F vacancy", "site": ["F", "4i", 0.1883, 0, 0.811]}, "method": {"name": "HSE06 supercell at one k-point, with the atoms held where r²SCAN left them after a search in PBEsol, and corrected for its size", "program": "VASP 6.6.1, with our DFT code for the band gap and the permittivities, and pydefect 0.10.1 for the correction", "known_error": "Seven anion vacancies' levels were 0.5 eV from measured ones on average."}, "notes": ["Charges from +1 to −1 were calculated, in a supercell of 88 atoms whose images lie 11.5 Å apart. There, at one mean-value k-point, away from Γ, VASP relaxed nine defect structures with PBEsol, and then, with r²SCAN, the best at each charge that the defect held. A relaxation stops, often at its first step in the second functional, once it is predicted to gain under 4 meV more in the first or 8 meV in the second, and that gain is counted. One that runs out of steps may have up to 50 meV left. The size correction (after Kumagai and Oba) uses a static permittivity of 5.0 to 10.6 by axis. Of three sites it is on the one that is lowest at a charge of +1, by 0.09 and 0.12 eV in PBEsol. Its other charges were started only there, and on another site its levels may differ.", "The remaining notes are on the crystal's structure and ground state.", "The gap of a halide in r²SCAN is typically 25 to 35% too narrow, by our tests."], "caution": "Some of these results are doubtful; see the notes after them.", "structure": {"cell": {"a": 8.886, "b": 6.689, "c": 5.512, "beta": 103.21}, "sites": [["Ca", "2a", 0, 0, 0], ["In", "4i", 0.3192, 0, 0.5561], ["F", "4i", 0.1883, 0, 0.811], ["F", "4i", 0.438, 0, 0.2683], ["F", "8j", 0.1433, 0.1921, 0.3206]], "relaxed_in": "r²SCAN", "starting_structure": "a calculated one from the Alexandria database"}, "values": {"host_band_gap_eV": 6.9, "stable_charges": [1, 0, -1], "transition_levels": [{"charges": "+1/0", "above_valence_band_eV": 5.81, "below_conduction_band_eV": 1.09}, {"charges": "0/-1", "above_valence_band_eV": 5.82, "below_conduction_band_eV": 1.08}]}, "ground_state": {"method": "r²SCAN", "program": "our DFT code", "energy_above_hull_meV_per_atom": 33, "magnetic_order": "none"}, "notes_on_the_results": {"notes": ["VASP then ran HSE06 on three of the defect's structures and on the perfect cell, with the atoms held. Those are the states that were stable in r²SCAN or might become so, and the hybrid hasn't tested any other charge. The valence-band top is the perfect cell's highest level, moved by r²SCAN's step from its k-point to the true top, and the gap of 6.9 eV is HSE06's by our DFT code.", "As the Fermi level rises through the gap, the defect's charge goes from +1 to 0, then −1. (+1/0) lies 5.81 eV above the valence-band top and 1.09 eV below the conduction-band bottom. (0/−1) lies 5.82 eV above the valence-band top and 1.08 eV below the conduction-band bottom.", "Counting from the valence-band top, the study from r²SCAN's energies, in the same gap, has (+1/0) at 5.70 eV; (0/−1) at 5.81 eV.", "At a charge of +1, its nearest In (at first 2.02 Å away) moves about 0.25 Å outwards, and its nearest Ca (at first 2.16 Å away) moves about 0.05 Å inwards. At a charge of 0, with one unpaired electron and 63% of the atoms' spin on one In, its nearest In (at first 2.02 Å away) moves about 0.1 Å inwards, and its nearest Ca (at first 2.16 Å away) moves about 0.05 Å inwards. At a charge of −1, its nearest In (at first 2.02 Å away) moves about 0.7 Å inwards, and its nearest Ca (at first 2.16 Å away) moves about 0.15 Å outwards.", "The charge 0 is stable by only 0.01 eV, which is within this method's error, so it may not be stable at all. HSE06 often makes so wide a gap too narrow, by a few tenths of an eV or, in the widest, by over 2 eV, so levels may lie further from one edge or both than is given, and one just inside the true gap may be missed."]}, "run_times": {"this_property": ["Our DFT code, r²SCAN single point (11 atoms, 60 k-points): 13 s on 4 vCPUs (Intel Xeon).", "Our DFT code, HSE06 single point (11 atoms, 36 k-points): 15 s on 16 vCPUs (AMD EPYC).", "Our DFT code, r²SCAN single point with band energies (11 atoms, 147 k-points, bands at 4 k-points): 11 s on 4 vCPUs (Intel Xeon).", "Our DFT code, r²SCAN DFPT Γ-point phonons, permittivity and Born charges with their ground state (11 atoms, 60 k-points, further k-points of its own for the field's response): 20 s on 16 vCPUs (AMD EPYC).", "pydefect, finite-size charge corrections, 10 runs: 2 to 3 s each on 4 vCPUs, summing to 21 s.", "Its runs, timed or not, include those on the perfect crystal, and the semilocal search for the defect's structures."]}}